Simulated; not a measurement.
{"molecule": "PbI3", "what": "The cross section and rate for the ionisation of lead triiodide by electrons, with its polarisability, in the gas", "formula": "I3Pb", "about": "Each species is calculated as one molecule in vacuum, in its lowest form found. Molecules are chosen to fill series, and some have never been made.", "series": ["The ions of MI3, in the gas", "The ions of PbX3, in the gas", "The ions of PbIₙ, in the gas"], "method": {"structure": "The lowest form found of the neutral, a doublet, from starts that the learned potential OrbMol-v2 proposed. It was relaxed in ωB97X-D3(BJ), in PySCF.", "cross_section": "The binary-encounter-Bethe (BEB) model of Kim and Rudd (Phys. Rev. A 50, 3954), a formula with no fitted constant, on the binding and kinetic energies of Hartree–Fock orbitals from PySCF 2.15.1. Those are in def2-TZVP. The level with the largest share (89%) of the orbital that ωB97X-D3(BJ)'s ion lacks is moved to ωB97M-V's vertical ionisation energy, as is any that lies above that, and the others keep Hartree–Fock's energies, which are often too deep. The rates depend strongly on those levels, so they're rougher than the peak. It's the total over all the ions that a collision gives, but leaves out excitation followed by autoionisation. Orbitals of like energies are listed together. Atoms beyond Ne have that basis uncontracted, and SBKJC core potentials, after Huo and Kim (Chem. Phys. Lett. 319, 576). Ionisation from those cores is left out. Pb's 5d shell would add 13% to PbF2's peak.", "on_G₀W₀'s_levels": "The same sum, on ωB97X-D3(BJ)'s orbitals in that basis, with their binding energies from PySCF's G₀W₀ (density-fitted, by analytic continuation), and with no level moved. Each estimates a band of the photoelectron spectrum, without spin–orbit coupling, though beyond about 20 eV a real band often breaks up into satellites. Levels that DFT puts deeper than 40 eV only keep DFT's energies, and are marked so. A level's make-up is Löwdin's, in the free atoms' orbitals. Each spin has levels of its own, which only roughly stand for the ion's multiplets.", "dipole_and_polarisability": "ωB97M-V without its VV10 term, in PySCF, with all electrons in x2c-TZVPPall and diffuse functions. The polarisability is the electronic part alone, from the dipole in small static fields."}, "checks_against_measurements": ["On 13 measured peak cross sections of main-group molecules (etchants, CO2 and halides of Si, Ga, Ge and Sn), BEB on Hartree–Fock's levels is off by a mean of 1.54 Å² (20.6%), and it misses the limits that were set beforehand (20% in values, 50% in their differences, and 85% of those with the right sign). Its mean signed error is -9.8%, and its largest is 3.71 Å². Its differences between related molecules are 38% off, and 10 of the 11 that are clearly not zero have the right sign. On those 13, BEB on G₀W₀'s levels is off by 22.7%, and misses the limits too. On 7 more (alcohols, oxides of nitrogen and C2H2), which are too few to judge, the two are off by 12.5% and 20.6%, or 16.1% and 19.5% with a rough value for SiMe4.", "The rates, and the cross sections away from the peak, aren't checked.", "On 240 measured photoelectron bands up to 20 eV, of 50 small closed-shell molecules with no metal (matched in order), G₀W₀ is off by a mean of 0.24 eV (1.6%) and at most 1.0 eV, which passes the limit of 3% that was set beforehand. On 58 measured first bands of closed shells, many with heavy atoms, G₀W₀ is off by a mean of 0.15 eV (1.3%) and at most 0.5 eV, which passes the limit of 3% that was set beforehand. Radicals' aren't checked.", "On 16 measured polarisabilities (of hydrides, halides, three metallocenes and OsO4), ωB97M-V is off by a mean of 0.31 Å³ (3.6%), which passes the limit of 6% that was set beforehand, as do its trends. It had no case like this one, so this counts as unchecked."], "vertical_ionisation_energy_eV": {"ωB97M-V": 8.53, "PBE0-D3(BJ)": 8.42, "r²SCAN-D4": 8.4, "B2GP-PLYP-D3(BJ)": 8.37, "CCSD(T)": 8.3}, "Hartree–Fock_orbitals_[binding_eV,kinetic_eV,electrons]": [[9.2, 14.3, 1, "moved to the ionisation energy"], [10.3, 13.3, 8], [10.8, 12.6, 2], [11.0, 11.3, 1], [11.6, 11.3, 3], [12.4, 12.2, 2], [17.2, 10.1, 1], [18.2, 9.9, 1], [23.9, 10.1, 2], [24.6, 10.3, 2], [24.9, 8.5, 1], [25.4, 8.7, 1]], "BEB_cross_section_Å²": {"10 eV": 0.223, "12 eV": 2.15, "15 eV": 6.28, "20 eV": 11.4, "30 eV": 16.8, "50 eV": 19.5, "70 eV": 18.9, "100 eV": 17.1, "200 eV": 12.2, "500 eV": 6.62, "1000 eV": 3.88}, "its_peak": {"eV": 52, "Å²": 19.5}, "BEB_rate_coefficient_for_Maxwellian_electrons_m³_per_s": {"kT = 2 eV": {"value": 1.1e-15, "with_the_methods'_highest_and_lowest_ionisation_energies": [1.1e-15, 1.1e-15]}, "kT = 3 eV": {"value": 7.6e-15, "with_the_methods'_highest_and_lowest_ionisation_energies": [7.6e-15, 7.8e-15]}, "kT = 5 eV": {"value": 4.2e-14, "with_the_methods'_highest_and_lowest_ionisation_energies": [4.2e-14, 4.3e-14]}, "kT = 10 eV": {"value": 1.8e-13, "with_the_methods'_highest_and_lowest_ionisation_energies": [1.8e-13, 1.8e-13]}}, "on_G₀W₀'s_levels": {"G₀W₀_levels_[binding_eV,kinetic_eV,electrons,make-up]": [[8.7, 14.7, 1, "67% I 5p"], [9.8, 13.4, 8, "99% I 5p"], [10.2, 12.7, 2, "99% I 5p"], [10.5, 11.2, 1, "83% I 5p"], [10.8, 11.1, 1, "77% I 5p, 20% Pb 6p"], [11.1, 11.6, 2, "74% I 5p, 20% Pb 6p"], [11.6, 12.1, 2, "78% I 5p"], [16.1, 10.4, 1, "52% Pb 6s, 27% I 5p"], [16.5, 10.2, 1, "55% Pb 6s, 24% I 5p"], [20.9, 10.4, 4, "90% I 5s"], [21.7, 8.6, 2, "76% I 5s"]], "BEB_cross_section_Å²": {"10 eV": 0.309, "12 eV": 3.1, "15 eV": 7.65, "20 eV": 13.1, "30 eV": 19.0, "50 eV": 21.6, "70 eV": 20.8, "100 eV": 18.7, "200 eV": 13.2, "500 eV": 7.13, "1000 eV": 4.17}, "its_peak": {"eV": 50, "Å²": 21.6}, "BEB_rate_coefficient_for_Maxwellian_electrons_m³_per_s": {"kT = 2 eV": 1.4e-15, "kT = 3 eV": 9.5e-15, "kT = 5 eV": 5e-14, "kT = 10 eV": 2.1e-13}, "agreement": "Its first level, at 8.75 eV, is within 1% of ωB97M-V's vertical ionisation energy without its spin–orbit shift. Its peak is 11% above that on Hartree–Fock's levels, and its rate at kT = 3 eV is 24% above theirs."}, "in_ωB97M-V": {"dipole_moment_D": 1.58, "mean_polarisability_Å³": 26.0}, "atoms_in_ωB97X-D3(BJ)_Å": "Pb 0.000 0.000 0.000; I 0.587 -2.483 -0.973; I -2.693 0.187 0.418; I 0.776 1.878 -1.825", "run_times": ["ωB97X-D3(BJ) relaxations of a neutral species, with its vibrations, and its single points in four functionals and with spin–orbit coupling, and its ions at that structure, its Hartree–Fock orbitals and its dipole in small fields, in PySCF (4 atoms): 891 s on 8 vCPUs (AMD EPYC).", "ωB97X-D3(BJ) single points of a neutral and its cation, with the neutral's Hartree–Fock orbitals and G0W0 levels, in PySCF (4 atoms): 304 s on 8 vCPUs (AMD EPYC)."]}